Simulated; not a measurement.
{"formula": "CrFeCoGe", "space_group": "Imm2", "property": "surface energy and work function", "of": {"face": "(0 1 0)", "termination": "CrFeCoGe, with CrFeCoGe at 1.97 Å beneath it as cut"}, "method": {"name": "r²SCAN on a slab", "program": "dft", "known_error": "In our r²SCAN tests on four faces of Fe and Ni, work functions were 0.25 to 1.0 eV too low, and Fe's mean surface energy matched measurement; other magnets' are untested."}, "notes": ["Those differ slightly, which adds to the error of any difference between the runs, and can by itself fail a check.", "The slab was started in the crystal's magnetic order, and no other was tried at the face.", "The surface stress is rough: in our test on one face of a metal, it went from 0.8 to 1.9 N/m with the mesh and the thickness.", "The moments are sizes, for each element's outermost atoms, however deep those lie. Each is within a sphere whose radius is about 0.4 of its atom's shortest bond, so a change in that bond at the face changes the value by that alone.", "The cut breaks 16.7 Cr–Ge (2.78 Å), 16.7 Fe–Co (2.78 Å), 8.3 Co–Ge (2.47 Å), 8.3 Cr–Co (2.48 Å), 8.3 Cr–Fe (2.54 Å) and 8.3 Fe–Ge (2.46 Å) bonds per nm², for the two new faces together.", "The slab is bare and stoichiometric. A learned potential (PET-OMat) chose its cut and starting positions, from which r²SCAN relaxed it. A reconstruction may have been missed, and no other thickness was tried.", "The remaining notes are on the crystal's structure and ground state.", "r²SCAN puts the magnetic metals Cr, Fe and Co too low in energy beside many of their compounds, so one that has been made can seem unstable, most of all where that element is among its competing phases.", "r²SCAN can give a metal moments that are too large, or that the real one lacks, and can choose the wrong order."], "caution": "The crystal's structure or ground state is in some doubt; see the notes after the results.", "structure": {"cell": {"a": 3.927, "b": 3.932, "c": 6.109}, "sites": [["Cr", "2a", 0, 0, 0], ["Fe", "2b", 0, 0.5, 0.2629], ["Co", "2b", 0, 0.5, 0.7514], ["Ge", "2a", 0, 0, 0.5062]], "relaxed_in": "r²SCAN", "starting_structure": "a calculated one from the Materials Cloud three-dimensional crystals database, as copied in the data set Massive Atomic Diversity", "slab": {"atoms": 24, "thickness_A": 11.8, "surface_cell": {"a": 3.93, "b": 6.11, "gamma": 90.0}}}, "values": {"surface_energy_J_per_m2": 1.96, "work_function_eV": 4.81, "tensile_surface_stress_averaged_over_directions_N_per_m": 2.0, "outer_atoms_move_out_from_slab_middle_A": {"Cr": 0.05, "Fe": 0.05, "Co": -0.06, "Ge": 0.04}, "moment_within_spheres_of_topmost_atoms_μB": {"Cr": 3.1, "Fe": 2.66, "Co": 1.41}, "their_moment_within_spheres_in_the_crystal_μB": {"Cr": 2.34, "Fe": 1.6, "Co": 1.16}}, "ground_state": {"method": "r²SCAN", "program": "dft", "energy_above_hull_meV_per_atom": 166, "magnetic_order": "antiferromagnetic"}, "notes_on_the_results": {"notes": ["The remaining notes are on the crystal's structure and ground state.", "The crystal's relaxation began in space group F-43m with 4 atoms in the primitive cell, and didn't keep that symmetry.", "Against the structure on which the magnetic orders were first compared, the lowest one's relaxation strains the crystal by up to 7.4% and shifts atoms by up to 0.04 Å."]}, "run_times": {"this_property": ["The learned potential PET-OMat, first guess at the structure, which DFT may not use (8 atoms): 9 s on 4 vCPUs (AMD EPYC).", "The learned potential PET-OMat, screening and relaxations of candidate slabs, 4 runs (at most 96 atoms): from 23 s (1 face) to 1.7 min (13 faces) on 16 vCPUs, summing to 3.7 min.", "r²SCAN relaxation in a fixed cell, 3 runs (spin-polarised, cell with vacuum): from 2.5 min (32 atoms, 50 k-points, 6 steps) to 6.1 min (32 atoms, 50 k-points, 8 steps) on 16 vCPUs (AMD EPYC), summing to 11 min.", "r²SCAN single point, 8 runs (spin-polarised): from 27 s (8 atoms, 2,142 k-points) to 4.1 min (32 atoms, 112 k-points, cell with vacuum) on 16 vCPUs (AMD EPYC), summing to 19 min.", "r²SCAN relaxation in a fixed cell, with its SCF unconverged, 3 runs (spin-polarised, cell with vacuum): from 21 min (32 atoms, 50 k-points) to 2.6 h (64 atoms, 25 k-points) on 16 vCPUs (AMD EPYC), summing to 4.5 h.", "r²SCAN relaxation in a fixed cell, out of memory (64 atoms, 25 k-points, spin-polarised, cell with vacuum): 9 s on 32 vCPUs (AMD EPYC).", "r²SCAN relaxation in a fixed cell (32 atoms, 50 k-points, spin-polarised, cell with vacuum, 6 steps): 65 min on 32 vCPUs (AMD EPYC).", "r²SCAN relaxation in a fixed cell (32 atoms, 50 k-points, spin-polarised, cell with vacuum, 10 steps): 54 min on 16 vCPUs (AMD EPYC).", "Together these used 130 vCPU-hours.", "These runs were for 6 cuts of its faces together."]}}